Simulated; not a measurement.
{"formula": "LaNbSn", "space_group": "P4/nmm", "property": "plasma frequency and Fermi velocity", "method": {"name": "r²SCAN", "program": "The DFT code and BoltzTraP2 26.3.1", "known_error": "In our tests on 28 metals, its plasma frequencies missed the measured ones by 13% in the median and were mostly too high, most of all in the magnets Fe and FeSn, at 1.7 and 2.6 times the measured."}, "notes": ["BoltzTraP2 interpolated the bands from 798 irreducible k-points. The sums over the Fermi surface are at 300 K, without spin–orbit coupling. The plasma frequency is Drude's, unscreened. All electrons are taken to have one mean free path λ, which isn't calculated. Correlations that make electrons heavier are left out.", "These are the figures of the magnetic order that is given, and can change much with that order.", "The remaining notes are on the crystal's structure and ground state.", "r²SCAN can give a metal moments that are too large, or that the real one lacks, and can choose the wrong order."], "structure": {"origin_choice": 2, "cell": {"a": 4.28, "c": 8.769}, "sites": [["La", "2c", 0.25, 0.25, 0.3538], ["Nb", "2a", 0.75, 0.25, 0], ["Sn", "2c", 0.25, 0.25, 0.7729]], "relaxed_in": "r²SCAN", "starting_structure": "a calculated one from the Alexandria database"}, "values": {"plasma_frequency_eV": 3.05, "rms_fermi_velocity_1e5_m_per_s": 4.74, "resistivity_times_mean_free_path_1e-16_ohm_m2": 27.3, "lowest_plasma_frequency_eV": 1.59, "highest_plasma_frequency_eV": 3.56, "resistivity_times_mean_free_path_along_best_axis_1e-16_ohm_m2": 20.5, "resistivity_times_mean_free_path_along_worst_axis_1e-16_ohm_m2": 81.3, "spin_polarisation_of_current_percent": 25}, "ground_state": {"method": "r²SCAN", "program": "dft", "energy_above_hull_meV_per_atom": 145, "magnetic_order": "ferromagnetic"}, "notes_on_the_results": {"notes": ["The plasma frequency is 3.56 eV in the ab plane and 1.59 along c, with a root mean square of 3.05.", "The resistivity times λ is 20.5 × 10⁻¹⁶ Ω m² in the ab plane and 81.3 along c, with a harmonic mean of 27.3.", "The mean plasma frequency is 2.41 eV for the majority spin and 1.87 eV for the minority spin, which add in squares. In these sums the two spins have 0.28 and 0.14 states per eV and atom, with root-mean-square velocities of 4.60 and 5.01 × 10⁵ m/s. With one relaxation time, the current's spin polarisation is 25%, in favour of the majority spin."]}, "run_times": {"this_property": ["r²SCAN single point with band energies, 7 runs (6 atoms, 512 k-points, spin-polarised): from 10 s (bands at 60 k-points) to 27 s (bands at 320 k-points) on 16 vCPUs, summing to 2.3 min.", "BoltzTraP2, band interpolation and Boltzmann transport, 4 runs (6 atoms, 10 bands): from 6 s (126 irreducible k-points) to 10 s (798 irreducible k-points) on 4 vCPUs (Intel Xeon), summing to 29 s.", "Together these used 39 vCPU-minutes."]}}